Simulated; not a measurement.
{"formula": "SrGeTeO6", "space_group": "P-31c", "property": "electronic permittivity and Born charges", "method": {"name": "HSE06 perturbation theory, with the ions held, on the structure from r²SCAN", "program": "dft", "known_error": "In our tests of HSE06 on 19 crystals without moments, the electronic permittivity was typically 2% from the measured one, and at worst 35% too low."}, "notes": ["The indices and the reflectance, at normal incidence, hold well below the gap and above the vibrations, and the polarisability is by Clausius and Mossotti's relation. A single permittivity is a mean over directions, and the single index and the reflectance follow from the mean electronic permittivity. The principal indices are listed lowest first, and the birefringence is their spread.", "Tensors have x along a and y in the plane of a and b, and a Born tensor is that of the atom at its site's listed position, with a row for each direction of the field.", "The structure's stability wasn't tested in HSE06.", "The values leave out spin–orbit coupling.", "The remaining notes are on the crystal's structure and ground state.", "The gap in r²SCAN is typically 20 to 30% too narrow, by our tests."], "values": {"electronic_permittivity": 3.12, "refractive_index": 1.77, "principal_refractive_indices": [1.666, 1.816, 1.816], "birefringence": 0.15, "reflectance_below_the_gap": 0.077, "electronic_polarisability_Å3_per_formula_unit": 12.0, "electronic_permittivity_tensor": [[3.3, 0, 0], [0, 3.3, 0], [0, 0, 2.78]], "born_charges_e": [{"site": "Sr", "mean": 2.67, "tensor": [[2.4, -0.08, 0], [0.08, 2.4, 0], [0, 0, 3.22]]}, {"site": "Ge", "mean": 3.74, "tensor": [[4.45, 0, 0], [0, 4.45, 0], [0, 0, 2.34]]}, {"site": "Te", "mean": 4.65, "tensor": [[5.3, 0, 0], [0, 5.3, 0], [0, 0, 3.35]]}, {"site": "O", "mean": -1.84, "tensor": [[-2.25, -0.36, 0.19], [-0.32, -1.8, -0.3], [0.24, -0.33, -1.48]]}]}, "structure": {"cell": {"a": 5.079, "c": 10.883}, "sites": [["Sr", "2b", 0, 0, 0], ["Ge", "2c", "1/3", "2/3", 0.25], ["Te", "2d", "2/3", "1/3", 0.25], ["O", "12i", 0.0041, 0.3823, 0.1511]], "relaxed_in": "r²SCAN", "starting_structure": "a calculated one from the Alexandria database"}, "ground_state": {"method": "r²SCAN", "program": "dft", "energy_above_hull_meV_per_atom": 0, "magnetic_order": "none"}, "run_times": {"this_property": ["HSE06 single point (18 atoms, 12 k-points): 9 s on 16 vCPUs (Intel Xeon).", "HSE06 DFPT permittivity and Born charges with their ground state (18 atoms, 12 k-points, further k-points of its own for the field's response): 39 s on 16 vCPUs (Intel Xeon).", "Together these used 13 vCPU-minutes."]}}